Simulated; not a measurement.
{"formula": "YSc4Al2", "space_group": "R-3m", "property": "electric field gradients and quadrupole couplings", "method": {"name": "r²SCAN", "program": "dft", "known_error": "In our tests on 74 crystals, 83 quadrupole couplings of various elements lay typically 10% from the measured ones, and within 25% four times in five, though small ones can be far off."}, "notes": ["The gradients are for atoms at rest. Vzz is the tensor's principal value of largest size. A coupling is the size of eQVzz/h, for the isotope's tabulated quadrupole moment Q (Stone, IAEA, INDC(NDS)-0833, 2021). A site's number counts its element's sites in the structure's order."], "caution": "Some of these results are doubtful; see the notes after them.", "values": {"sites": {"Y": {"Vzz_1e21_V_per_m2": 0.59, "asymmetry": 0.0}, "Sc1": {"Vzz_1e21_V_per_m2": -1.56, "asymmetry": 0.0, "isotope": "45Sc", "quadrupole_coupling_size_MHz": 8.28, "highest_NQR_line_MHz": 1.77}, "Sc2": {"Vzz_1e21_V_per_m2": -1.23, "asymmetry": 0.0, "isotope": "45Sc", "quadrupole_coupling_size_MHz": 6.52, "highest_NQR_line_MHz": 1.4}, "Al": {"Vzz_1e21_V_per_m2": 0.06, "asymmetry": 0.0, "Vzz_axis": "along c (towards a neighbouring Sc)", "isotope": "27Al", "quadrupole_coupling_size_MHz": 0.218, "highest_NQR_line_MHz": 0.066}}}, "structure": {"cell": {"a": 5.004, "c": 22.028}, "sites": [["Y", "3a", 0, 0, 0], ["Sc", "6c", 0, 0, 0.1537], ["Sc", "6c", 0, 0, 0.4239], ["Al", "6c", 0, 0, 0.2813]], "relaxed_in": "r²SCAN", "starting_structure": "a calculated one from the Alexandria database"}, "ground_state": {"method": "r²SCAN", "program": "dft", "energy_above_hull_meV_per_atom": 49, "magnetic_order": "none"}, "notes_on_the_results": {"notes": ["By Löwdin's projections, Al's p orbital along the axis of Vzz holds 0.90 electrons, and the two across it 0.92 each on average. These counts move charge from anions to cations, so they compare only between sites with like neighbours, and to about 0.03 electron. In our tests an imbalance of under 0.2 electron followed the gradient poorly.", "At Y, Sc1 and Sc2, a coarser mesh of k-points may change the gradient by up to a quarter, or by 0.04 × 10²¹ V/m² where it is small."]}, "run_times": {"this_property": ["r²SCAN single point with electric field gradients (7 atoms, 2,560 k-points): 8 s on 16 vCPUs (AMD EPYC).", "r²SCAN single point with electric field gradients (7 atoms, 1,323 k-points): 14 s on 4 vCPUs (AMD EPYC).", "r²SCAN single point (7 atoms, 675 k-points): 14 s on 4 vCPUs (AMD EPYC).", "Together these used 4.0 vCPU-minutes."]}}